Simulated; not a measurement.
{"title": "BH₃(g) + H* → BH₂* + H₂(g), at a surface Si atom on H-covered Si₀.₅Ge₀.₅(001)-2×1, strained to the lattice of Si (−2.0%)", "sort": "exchange with a surface group", "process": "epitaxy on Si₀.₅Ge₀.₅ from the vapour, or its doping, pretreatment or contamination", "equation": "BH₃(g) + H* → BH₂* + H₂(g)", "surface": "H-covered Si₀.₅Ge₀.₅(001)-2×1, strained to the lattice of Si (−2.0%): rows of dimers, eight to a cell. Each dangling bond bears H. The site is a surface Si atom. In the equation, * marks a group on the surface.", "molecules": ["borane"], "series": [{"series": "exchange with a surface group, as the crystal changes (reaction: BH₃(g) + H* → BH₂* + H₂(g); face: (001)-2×1; cover of the other sites: H; strain: that of growth on Si; at a surface Si atom)", "what_changes": "the crystal", "here": "Si₀.₅Ge₀.₅"}, {"series": "exchange with a surface group, as the reaction changes (crystal: Si₀.₅Ge₀.₅; face: (001)-2×1; cover of the other sites: H; strain: that of growth on Si; at a surface Si atom)", "what_changes": "the reaction", "here": "BH₃(g) + H* → BH₂* + H₂(g)"}], "method": {"slab": "The slab has 7 atomic layers, and was built, before its strain, at the weighted mean of the r²SCAN+rVV10 lattice constants of Si and Ge. Its atoms are in one fixed random arrangement, apart from the site's, and other arrangements would give other values. Its lowest two layers are held, as is the underside's ending of H. The top's reconstruction and cover were chosen, and weren't tested against others. For this record DFT relaxed all but the 64 held atoms of the slab's 160 (Ge₅₅Si₅₇H₄₈), in a periodic cell of 15.37 by 15.37 Å at 90° (2.36 nm²) that is 25 Å high.", "dft": "Plane-wave PAW DFT in our DFT code, with a cutoff of 510 eV (around which the plane waves fade out), the single k-point (0.25, 0.25), Gaussian smearing of 0.02 eV and a dipole correction. Each gas is one molecule in a box, at the same cutoff. Structures were converged on r²SCAN+rVV10's own forces, to 0.03 eV/Å unless a doubt says otherwise, by our optimiser, in which a learned potential only chooses the next point. Each energy is then a single point with a search for lower electronic states, magnetic ones included. The values in HSE06-D3(BJ), rev-vdW-DF2, RPBE and ωB97M-V are such single points on r²SCAN+rVV10's structures, and not those methods' own minima or saddles. RPBE has no dispersion term, so can put a state that dispersion binds, as it does a large adsorbed molecule, far too high.", "search": "Paths were searched with the potential PET-MAD (PET-MAD-S 1.6, learned from r²SCAN without spin), with D3(BJ) added. From 1 choice of reacting atoms it relaxed 306 poses with the bonds half made, tried to climb from 24 of them to saddles, and drove the bonds from 78 other starts, and found 1 path. One of the lowest paths was then tried in DFT. Each saddle has a negative curvature in DFT, and was followed down on both sides. A lower path, or another reaction altogether, may exist. Any barrier between the gas and the path's start wasn't searched for in DFT.", "zero_point_terms": "They are harmonic, from the vibrations of 10 atoms at and around the reacting bonds, with all the others held. Each is for r²SCAN+rVV10's own states, and needn't suit a method whose value is between others.", "warnings": "The optimiser's points go through the program's interface for dynamics, which can warn of a trajectory's energy whenever the search jumps to an unrelated structure. A real change of electronic state at a given structure shows against its single point, and is then listed as a doubt."}, "known_errors": ["This sort of step hasn't been checked against measurements. Where 17 of our saddles' energies from the gas were set against experiments, mostly for small molecules on silicon and metals, r²SCAN+rVV10 was off by 0.38 eV on average (70% of their mean size), and too low in 16. On the same structures the error was 0.30 eV (55%) in rev-vdW-DF2, 0.28 eV (51%) in RPBE.", "In 94 random steps of this kind, a second search with two to four times the tries found a path more than 0.1 eV lower, or one with no barrier, in 6, where barriers averaged 1.0 eV. Six slower ones hadn't ended, and neither search can find a mechanism that wasn't among its routes.", "On our structures, mostly of non-metals, VASP's single points repeated 133 of r²SCAN+rVV10's barriers to 0.008 eV on average (1% of their mean size), and 159 reaction energies to 0.012 eV (1%). A finer k-mesh moved such values by under 0.01 eV on average (under 1%), and by 0.17 eV at most.", "Energies are electronic ones, extrapolated to no smearing, with no zero-point, thermal or entropy terms and no spin–orbit coupling. They hold for this slab and coverage, and the slab's size wasn't varied for this case."], "doubts": ["Some of these results are doubtful; see the notes after them."], "reacting_bonds": {"site_and_mechanism": "the two bonds swap partners", "bonds_to_form": ["B161–Si11", "H162–H159"], "bonds_to_break": ["B161–H162", "Si11–H159"]}, "outcome": "Two saddles were found on the path.", "values": [{"quantity": "barrier, with further reactions", "definition": "The energy of saddle 2 less that of intermediate 1. It's the path's largest rise from a minimum to a later saddle. In RPBE, another of the path's saddles or minima gives a larger value, which is the one given. It isn't that of the equation as written, since other bonds have changed too (in intermediate 1, H159–B161 formed).", "eV": {"r²SCAN+rVV10": 0.72, "HSE06-D3(BJ)": 0.75, "rev-vdW-DF2": 0.61, "RPBE": 0.62, "ωB97M-V": 0.65}, "agreement": "The slab's 4 methods with dispersion span 0.14 eV, or 19% of r²SCAN+rVV10's value.", "zero_point_term_to_add_eV": {"r²SCAN+rVV10": -0.16}}, {"quantity": "saddle's energy from the gas", "definition": "The energy of saddle 2 less that of the reactants apart. It's negative where the saddle lies below the gas's level.", "eV": {"r²SCAN+rVV10": -0.12, "HSE06-D3(BJ)": -0.14, "rev-vdW-DF2": -0.17, "RPBE": 0.12, "ωB97M-V": 0.03}, "agreement": "The slab's 4 methods with dispersion lie on both sides of zero, and span 0.20 eV, or 167% of r²SCAN+rVV10's value. RPBE, without dispersion, has the opposite sign to r²SCAN+rVV10.", "zero_point_term_to_add_eV": {"r²SCAN+rVV10": -0.03}}, {"quantity": "reverse barrier", "definition": "The energy of saddle 2 less that of the path's end. It's the largest such rise on the way back from the path's end.", "eV": {"r²SCAN+rVV10": 0.03, "HSE06-D3(BJ)": 0.06, "rev-vdW-DF2": 0.05, "RPBE": -0.06, "ωB97M-V": 0.04}, "agreement": "The slab's 4 methods with dispersion span 0.03 eV.", "zero_point_term_to_add_eV": {"r²SCAN+rVV10": -0.01}}, {"quantity": "largest rise, with further reactions", "definition": "Each method's own largest rise from one state to a later one, between the reactants and the products, among the states that it calculated. In r²SCAN+rVV10 it's from intermediate 1 to the products apart. It isn't that of the equation as written, since other bonds have changed too (in intermediate 1, H159–B161 formed).", "eV": {"r²SCAN+rVV10": 0.73, "HSE06-D3(BJ)": 0.78, "rev-vdW-DF2": 0.61, "RPBE": 0.68, "ωB97M-V": 0.7}, "agreement": "The slab's 4 methods with dispersion span 0.17 eV, or 23% of r²SCAN+rVV10's value.", "zero_point_term_to_add_eV": {"r²SCAN+rVV10": -0.21}}, {"quantity": "adsorption energy", "definition": "The energy of the path's start less that of the reactants apart. It's negative where the gas binds. In that state Si11–B161 formed already, though none of the step's bonds has parted. Only places near the reacting sites were searched.", "eV": {"r²SCAN+rVV10": -0.83, "HSE06-D3(BJ)": -0.89, "rev-vdW-DF2": -0.78, "RPBE": -0.5, "ωB97M-V": -0.62}, "agreement": "The slab's 4 methods with dispersion agree on the sign, and span 0.27 eV, or 33% of r²SCAN+rVV10's value. RPBE, without dispersion, has the same sign as r²SCAN+rVV10.", "zero_point_term_to_add_eV": {"r²SCAN+rVV10": 0.12}}, {"quantity": "reaction energy", "definition": "The energy of the products apart less that of the reactants apart. It's negative where the step releases energy. The surface after was relaxed from this path's end, and may not be in its lowest form.", "eV": {"r²SCAN+rVV10": -0.1, "HSE06-D3(BJ)": -0.11, "rev-vdW-DF2": -0.17, "RPBE": 0.08, "ωB97M-V": 0.08}, "agreement": "The slab's 4 methods with dispersion disagree on the sign, and span 0.25 eV. RPBE, without dispersion, has the opposite sign to r²SCAN+rVV10.", "zero_point_term_to_add_eV": {"r²SCAN+rVV10": -0.08}}, {"quantity": "reaction energy before anything leaves", "definition": "The energy of the path's end less that of the reactants apart.", "eV": {"r²SCAN+rVV10": -0.15, "HSE06-D3(BJ)": -0.2, "rev-vdW-DF2": -0.22, "RPBE": 0.18, "ωB97M-V": -0.01}, "agreement": "The slab's 4 methods with dispersion agree on the sign, and span 0.21 eV, or 140% of r²SCAN+rVV10's value. RPBE, without dispersion, has the opposite sign to r²SCAN+rVV10.", "zero_point_term_to_add_eV": {"r²SCAN+rVV10": -0.02}}, {"quantity": "desorption energy of what leaves", "definition": "The energy of the products apart less that of the path's end. It includes the surface's relaxation afterwards, and no barrier to it was searched for.", "eV": {"r²SCAN+rVV10": 0.05, "HSE06-D3(BJ)": 0.08, "rev-vdW-DF2": 0.04, "RPBE": -0.1, "ωB97M-V": 0.09}, "agreement": "The slab's 4 methods with dispersion agree on the sign, and span 0.05 eV. RPBE, without dispersion, has the opposite sign to r²SCAN+rVV10.", "zero_point_term_to_add_eV": {"r²SCAN+rVV10": -0.06}}], "rate_constants": {"about": "log₁₀ of rates in s⁻¹ over one saddle at one site, by harmonic transition-state theory. Each takes its method's energies, and r²SCAN+rVV10's quantum vibrations of the atoms that the zero-point terms cover, with those under 50 cm⁻¹ raised to that. The spread is that of the methods with dispersion. It isn't the whole error, since tunnelling, other paths, anharmonic motion and the other atoms' entropy are left out. None is given where a barrier is too low for the theory, or from a molecule that the method binds by under 3kT. They haven't been checked against measurements, and aren't rates of growth or etching.", "tables": [{"of": "From the gas over saddle 2. It's for a free site and an ideal gas at 1 Torr, and holds while adsorbed molecules mostly desorb again. None is given where they would mostly fill the site.", "rates": [{"celsius": 400, "log10_per_second": {"r²SCAN+rVV10": null, "HSE06-D3(BJ)": null, "rev-vdW-DF2": null, "RPBE": 3.5, "ωB97M-V": 4.2}}, {"celsius": 600, "log10_per_second": {"r²SCAN+rVV10": null, "HSE06-D3(BJ)": null, "rev-vdW-DF2": null, "RPBE": 4.0, "ωB97M-V": 4.5}}, {"celsius": 800, "log10_per_second": {"r²SCAN+rVV10": null, "HSE06-D3(BJ)": null, "rev-vdW-DF2": null, "RPBE": 4.3, "ωB97M-V": 4.7}}, {"celsius": 1000, "log10_per_second": {"r²SCAN+rVV10": null, "HSE06-D3(BJ)": null, "rev-vdW-DF2": null, "RPBE": 4.5, "ωB97M-V": 4.9}}]}]}, "notes": ["Where two minima follow each other on the path, the saddle between them wasn't located. They can differ in conformation or in bonding."], "states": {"about": "All of these are r²SCAN+rVV10's, unless a key names another method. An atom's number is its place in the cell, and a bonded neighbour is any atom within about 1.3 times the sum of the covalent radii, which at a saddle can be a mere contact. Energies count from the surface before the step, with any arriving gas far away. An imaginary wavenumber is from DFT's curvature along a direction that the optimiser's model gave, so its size is a lower limit. Stiff vibrations are the harmonic ones above 1300 cm⁻¹, of the atoms around the reacting bonds alone. Bader's charges are left out where their basins were doubtful, and on a slab with covalent bonds between like atoms, where their signs can mislead. Löwdin's are on another scale, and are too positive by the electrons that their orbitals miss, as their mean shows. A slab's gap and edges are those of the whole thin slab at its k-points, surface states and underside included, so they aren't the material's own. Those points omit Γ, so they can overstate even the slab's gap, and serve only to compare states. Where a molecule has no bound empty level, its LUMO is a state of its box. The dipole is the whole cell's, and is positive where its positive end is on top.", "in_order": [{"state": "the surface before the step", "is": "a minimum", "lengths_Å": {"Si11–H159": 1.49}, "stiff_vibrations_per_cm": [2157, 2163], "bonded_neighbours_Å": {"Si11": "H159 1.49, Si27 2.34, Si12 2.39, Ge23 2.38", "H159": "Si11 1.49"}, "loewdin_charges_e": {"Si11": 0.17, "H159": -0.04, "mean of all atoms": 0.03}, "gap_eV": {"r²SCAN+rVV10": 1.87, "HSE06-D3(BJ)": 2.3}, "band_edges_from_the_vacuum_eV": {"r²SCAN+rVV10": {"highest_filled": -5.06, "lowest_empty": -3.19}, "HSE06-D3(BJ)": {"highest_filled": -5.27, "lowest_empty": -2.97}}, "dipole_e_Å": 0.24}, {"state": "the arriving gas", "is": "a molecule of BH₃", "lengths_Å": {"B161–H162": 1.19}, "stiff_vibrations_per_cm": [2560, 2691, 2692], "bonded_neighbours_Å": {"B161": "H163 1.19, H164 1.19, H162 1.19", "H162": "B161 1.19"}, "loewdin_charges_e": {"B161": 0.02, "H162": 0.06, "mean of all atoms": 0.05}, "homo_lumo_gap_eV": {"r²SCAN+rVV10": 6.27, "HSE06-D3(BJ)": 7.17}}, {"state": "the path's start", "is": "a minimum", "energy_eV": -0.83, "lengths_Å": {"B161–Si11": 2.21, "H162–H159": 2.09, "B161–H162": 1.22, "Si11–H159": 1.66}, "stiff_vibrations_per_cm": [1500, 2017, 2168, 2398, 2532, 2616], "bonded_neighbours_Å": {"Si11": "H159 1.66, B161 2.21, Si27 2.37, Si12 2.39, Ge23 2.38", "H159": "B161 1.29, Si11 1.66", "B161": "H164 1.20, H163 1.20, H162 1.22, H159 1.29, Si11 2.21", "H162": "B161 1.22"}, "loewdin_charges_e": {"Si11": 0.41, "H159": 0.12, "B161": -0.5, "H162": 0.07, "mean of all atoms": 0.03}, "gap_eV": {"r²SCAN+rVV10": 1.87, "HSE06-D3(BJ)": 2.29}, "dipole_e_Å": 0.03, "other_bonds_since_the_reactants": "H159–B161 formed"}, {"state": "saddle 1", "is": "a saddle", "energy_eV": -0.81, "lengths_Å": {"B161–Si11": 2.15, "H162–H159": 2.05, "B161–H162": 1.25, "Si11–H159": 1.79}, "angles_deg": {"H162–B161–Si11": 57, "H159–Si11–B161": 35, "B161–H162–H159": 35, "Si11–H159–H162": 56}, "imaginary_wavenumber_per_cm": 90, "stiff_vibrations_per_cm": [2163, 2255, 2269, 2536, 2628], "bonded_neighbours_Å": {"Si11": "H159 1.79, H162 1.81, B161 2.15, Si27 2.37, Si12 2.39, Ge23 2.40", "H159": "B161 1.25, Si11 1.79", "B161": "H164 1.20, H163 1.20, H162 1.25, H159 1.25, Si11 2.15", "H162": "B161 1.25, Si11 1.81"}, "loewdin_charges_e": {"Si11": 0.43, "H159": 0.1, "B161": -0.52, "H162": 0.11, "mean of all atoms": 0.03}, "gap_eV": {"r²SCAN+rVV10": 1.86, "HSE06-D3(BJ)": 2.28}, "dipole_e_Å": 0.07}, {"state": "intermediate 1", "is": "a minimum", "energy_eV": -0.83, "lengths_Å": {"B161–Si11": 2.2, "H162–H159": 2.08, "B161–H162": 1.29, "Si11–H159": 1.99}, "stiff_vibrations_per_cm": [1490, 2032, 2168, 2392, 2528, 2621], "bonded_neighbours_Å": {"Si11": "H162 1.67, B161 2.20, Si27 2.35, Si12 2.39, Ge23 2.41", "H159": "B161 1.23", "B161": "H164 1.20, H163 1.20, H159 1.23, H162 1.29, Si11 2.20", "H162": "B161 1.29, Si11 1.67"}, "loewdin_charges_e": {"Si11": 0.42, "H159": 0.07, "B161": -0.5, "H162": 0.12, "mean of all atoms": 0.03}, "gap_eV": {"r²SCAN+rVV10": 1.85, "HSE06-D3(BJ)": 2.28}, "dipole_e_Å": 0.04, "other_bonds_since_the_reactants": "Si11–H162 and H159–B161 formed"}, {"state": "intermediate 2", "is": "a minimum", "energy_eV": -0.57, "lengths_Å": {"B161–Si11": 2.05, "H162–H159": 0.93, "B161–H162": 1.29, "Si11–H159": 2.94}, "other_bonds_since_the_reactants": "H159–B161 formed"}, {"state": "saddle 2", "is": "a saddle", "energy_eV": -0.12, "lengths_Å": {"B161–Si11": 1.96, "H162–H159": 0.75, "B161–H162": 2.3, "Si11–H159": 3.7}, "angles_deg": {"H162–B161–Si11": 95, "H159–Si11–B161": 39, "B161–H162–H159": 97, "Si11–H159–H162": 40}, "imaginary_wavenumber_per_cm": 56, "stiff_vibrations_per_cm": [2158, 2567, 2660, 4319], "bonded_neighbours_Å": {"Si11": "B161 1.96, Si27 2.34, Si12 2.39, Ge23 2.43", "H159": "H162 0.75", "B161": "H163 1.19, H164 1.20, Si11 1.96", "H162": "H159 0.75"}, "loewdin_charges_e": {"Si11": 0.2, "H159": 0.07, "B161": -0.25, "H162": 0.04, "mean of all atoms": 0.03}, "gap_eV": {"r²SCAN+rVV10": 1.86, "HSE06-D3(BJ)": 2.28}, "dipole_e_Å": 0.26}, {"state": "the path's end", "is": "a minimum", "energy_eV": -0.15, "lengths_Å": {"B161–Si11": 1.93, "H162–H159": 0.74, "B161–H162": 2.94, "Si11–H159": 4.02}, "stiff_vibrations_per_cm": [2163, 2548, 2655, 4374], "bonded_neighbours_Å": {"Si11": "B161 1.93, Si27 2.33, Si12 2.38, Ge23 2.50", "H159": "H162 0.74", "B161": "H163 1.19, H164 1.20, Si11 1.93, Ge23 2.53", "H162": "H159 0.74"}, "loewdin_charges_e": {"Si11": 0.25, "H159": 0.03, "B161": -0.38, "H162": 0.03, "mean of all atoms": 0.03}, "gap_eV": {"r²SCAN+rVV10": 1.78, "HSE06-D3(BJ)": 2.2}, "dipole_e_Å": 0.14, "other_bonds_since_the_reactants": "Ge23–B161 formed"}, {"state": "the surface after the step", "is": "a minimum", "lengths_Å": {"B161–Si11": 1.93}, "stiff_vibrations_per_cm": [2162, 2547, 2656], "bonded_neighbours_Å": {"Si11": "B161 1.93, Si27 2.33, Si12 2.38, Ge23 2.50", "B161": "H163 1.19, H164 1.20, Si11 1.93, Ge23 2.55"}, "loewdin_charges_e": {"Si11": 0.25, "B161": -0.37, "mean of all atoms": 0.03}, "gap_eV": {"r²SCAN+rVV10": 1.78, "HSE06-D3(BJ)": 2.2}, "band_edges_from_the_vacuum_eV": {"r²SCAN+rVV10": {"highest_filled": -5.12, "lowest_empty": -3.34}, "HSE06-D3(BJ)": {"highest_filled": -5.32, "lowest_empty": -3.12}}, "dipole_e_Å": 0.15, "other_bonds_since_the_reactants": "Ge23–B161 formed"}, {"state": "the leaving gas", "is": "a molecule of H₂", "lengths_Å": {"H162–H159": 0.74}, "stiff_vibrations_per_cm": [4430], "bonded_neighbours_Å": {"H159": "H162 0.74", "H162": "H159 0.74"}, "loewdin_charges_e": {"H159": 0.04, "H162": 0.04, "mean of all atoms": 0.04}, "homo_lumo_gap_eV": {"r²SCAN+rVV10": 10.91, "HSE06-D3(BJ)": 11.49}}]}, "structures": {"about": "Positions in Å of the reacting groups and the atoms that hold them, with the vacuum along +z. The slab is periodic in its plane, so two bonded atoms may be printed a cell apart. The minima and saddles are r²SCAN+rVV10's.", "the path's start": "Si11 8.48 7.72 15.32; Si12 10.87 7.74 15.31; Ge23 7.79 5.78 14.12; Si27 7.86 9.61 14.03; H159 7.70 8.41 16.62; B161 7.82 7.39 17.41; H162 8.60 6.56 16.97; H163 8.34 7.96 18.33; H164 6.71 6.96 17.48", "saddle 1": "Si11 8.47 7.76 15.36; Si12 10.87 7.72 15.31; Ge23 7.80 5.81 14.13; Si27 7.85 9.62 14.03; H159 8.21 8.82 16.78; B161 7.79 7.82 17.40; H162 8.16 6.77 16.84; H163 8.47 7.84 18.38; H164 6.59 7.86 17.45", "saddle 2": "Si11 8.46 7.80 15.34; Si12 10.85 7.72 15.32; Ge23 7.81 5.80 14.13; Si27 7.84 9.63 14.02; H159 7.25 8.89 18.67; B161 7.37 7.17 16.85; H162 7.86 8.95 18.22; H163 7.83 6.41 17.65; H164 6.20 7.37 16.82", "the path's end": "Si11 8.51 7.87 15.37; Si12 10.89 7.73 15.33; Ge23 7.78 5.78 14.19; Si27 7.85 9.64 14.00; H159 5.55 10.03 17.03; B161 7.29 6.83 16.44; H162 5.94 9.39 16.95; H163 7.68 6.04 17.23; H164 6.11 7.01 16.29"}, "notes_on_the_results": {"doubts": ["By intermediate 1, H159–B161 formed too. The equation doesn't show that, and the energies include it."]}, "run_times": ["relaxations with the learned potential PET-MAD and D3(BJ) (160 atoms): 22 s on 8 vCPUs (Intel Xeon).", "search for the step's paths with the learned potential PET-MAD and D3(BJ), 2 runs (164 atoms): 10,725 to 16,161 s each on 16 vCPUs (AMD EPYC).", "search for the lowest product with the learned potential PET-MAD and D3(BJ) (164 atoms): 548 s on 16 vCPUs (AMD EPYC).", "r²SCAN+rVV10 relaxation in our DFT code, with the learned potential PET-MAD choosing the steps, 6 runs (160 to 164 atoms): 92 to 310 s each on 16 vCPUs (AMD EPYC).", "r²SCAN+rVV10 single point in our DFT code, with a search for lower electronic states, 12 runs (160 to 164 atoms): 139 to 253 s each on 16 vCPUs (AMD EPYC).", "r²SCAN+rVV10 relaxation of a molecule in our DFT code, with the learned potential PET-MAD choosing the steps, 3 runs (2 to 4 atoms): 18 to 31 s each on 8 vCPUs (AMD EPYC).", "r²SCAN+rVV10 single point of a molecule in our DFT code, with a search for lower electronic states, 3 runs (2 to 4 atoms): 20 to 35 s each on 8 vCPUs (AMD EPYC).", "rev-vdW-DF2 single point of a molecule in our DFT code, with a search for lower electronic states, 3 runs (2 to 4 atoms): 9 to 16 s each on 8 vCPUs (AMD EPYC).", "RPBE single point of a molecule in our DFT code, with a search for lower electronic states, 3 runs (2 to 4 atoms): 6 to 9 s each on 8 vCPUs (AMD EPYC).", "HSE06-D3(BJ) single point of a molecule in our DFT code, with a search for lower electronic states, 3 runs (2 to 4 atoms): 12 to 20 s each on 8 vCPUs (AMD EPYC).", "ωB97M-V single point of a molecule in our DFT code, with a search for lower electronic states, 3 runs (2 to 4 atoms): 25 to 54 s each on 8 vCPUs (AMD EPYC).", "rev-vdW-DF2 single point in our DFT code, with a search for lower electronic states, 2 runs (160 to 162 atoms): 81 to 153 s each on 16 vCPUs (AMD EPYC).", "RPBE single point in our DFT code, with a search for lower electronic states, 2 runs (160 to 162 atoms): 103 to 150 s each on 16 vCPUs (AMD EPYC, Intel Xeon).", "HSE06-D3(BJ) single point in our DFT code, with a search for lower electronic states, 2 runs (160 to 162 atoms): 26 to 30 s each on one H200.", "ωB97M-V single point in our DFT code, with a search for lower electronic states, 2 runs (160 to 162 atoms): 81 to 102 s each on one H200.", "r²SCAN+rVV10 force constants by finite differences in our DFT code, 8 runs (160 to 164 atoms): 797 to 2,085 s each on 16 vCPUs (AMD EPYC, Intel Xeon).", "r²SCAN+rVV10 force constants by finite differences in our DFT code, 3 runs (2 to 4 atoms): 37 to 44 s each on 8 vCPUs (AMD EPYC).", "r²SCAN+rVV10 search for saddles and their ends in our DFT code, with the learned potential PET-MAD choosing the steps (164 atoms): 2,885 s on 16 vCPUs (AMD EPYC).", "rev-vdW-DF2 single points on 6 structures in our DFT code, with a search for lower electronic states (164 atoms): 987 s on 16 vCPUs (AMD EPYC).", "RPBE single points on 6 structures in our DFT code, with a search for lower electronic states (164 atoms): 861 s on 16 vCPUs (AMD EPYC).", "HSE06-D3(BJ) single points on 6 structures in our DFT code, with a search for lower electronic states (164 atoms): 188 s on one H200.", "ωB97M-V single points on 6 structures in our DFT code, with a search for lower electronic states (164 atoms): 546 s on one H200."]}